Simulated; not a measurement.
{"formula": "BaZnSiO4", "space_group": "P6_3", "property": "surface energy and band edges", "of": {"face": "(1 0 -1 0)", "termination": "O, with 2 O at 0.78 Å beneath it as cut"}, "method": {"name": "r²SCAN on a slab", "program": "dft"}, "notes": ["The cut isn't flat, but goes round some atoms.", "The cut breaks 12.6 Ba–O (2.71 to 3.03 Å) and 5.0 Zn–O (1.94 Å) bonds per nm², for the two new faces together.", "The slab is bare and stoichiometric. A learned potential (PET-OMat) chose its cut and starting positions, from which r²SCAN relaxed it, with its middle held.", "The remaining notes are on the crystal's structure and ground state.", "The gap in r²SCAN is typically 20 to 30% too narrow, by our tests."], "caution": "Some of these results are doubtful; see the notes after them.", "structure": {"cell": {"a": 9.097, "c": 8.727}, "sites": [["Ba", "2a", 0, 0, 0], ["Ba", "2b", "1/3", "2/3", 0.0291], ["Ba", "2b", "1/3", "2/3", 0.5301], ["Zn", "6c", 0.0107, 0.3299, 0.2171], ["Si", "6c", 0.0119, 0.3399, 0.8185], ["O", "6c", 0.0657, 0.3486, 0.9979], ["O", "6c", 0.0882, 0.2344, 0.7297], ["O", "6c", 0.0957, 0.5349, 0.757], ["O", "6c", 0.1945, 0.7616, 0.3009]], "relaxed_in": "r²SCAN", "starting_structure": "a calculated one from the Materials Project", "slab": {"atoms": 126, "thickness_A": 23.6, "surface_cell": {"a": 8.73, "b": 9.1, "gamma": 90.0}}}, "values": {"surface_energy_J_per_m2": null, "ionisation_energy_eV": null, "electron_affinity_eV": null}, "ground_state": {"method": "r²SCAN", "program": "dft", "energy_above_hull_meV_per_atom": 10, "magnetic_order": "none"}, "notes_on_the_results": {"notes": ["Those differ slightly, which adds to the error of any difference between the runs, and can by itself fail a check.", "More than 3.5 Å below the face, neighbouring atoms move 0.6 Å against each other as the slab relaxes, so it may no longer be a piece of this crystal. So its figures are unreliable, and none is given as a value."], "on_the_method": {"known_error": "None applies, since it gives no value."}}, "run_times": {"this_property": ["The learned potential PET-OMat, first guess at the structure, which DFT may not use (42 atoms): 9 s on 4 vCPUs (AMD EPYC).", "The learned potential PET-OMat, screening and relaxations of candidate slabs, 6 runs: from 1.9 min (at most 128 atoms, 1 face) to 12 min (at most 200 atoms, 5 faces) on 16 vCPUs, summing to 36 min.", "r²SCAN relaxation in a fixed cell, 4 runs (4 k-points, cell with vacuum): from 76 s (84 atoms, 7 steps) to 6.2 min (210 atoms, 7 steps) on 16 vCPUs (Intel Xeon), summing to 11 min.", "r²SCAN single point, 5 runs: from 37 s (42 atoms, 3×3×3 k-mesh) to 2.5 min (84 atoms, 9 k-points, cell with vacuum) on 4 vCPUs (Intel Xeon), summing to 6.8 min.", "r²SCAN single point, 17 runs: from 28 s (126 atoms, 2 k-points, cell with vacuum) to 36 min (210 atoms, 18 k-points, cell with vacuum) on 16 vCPUs (Intel Xeon), summing to 1.9 h.", "r²SCAN single point (42 atoms, 288 k-points): 4 s on one H100 GPU.", "r²SCAN single point with band energies, 2 runs (bands at 14 k-points, cell with vacuum): 2.7 min (126 atoms, 9 k-points) and 8.3 min (210 atoms, 6 k-points) on 16 vCPUs (Intel Xeon).", "r²SCAN single point with band energies, 2 runs (42 atoms, bands at 1 k-point): 25 s (12 k-points) and 43 s (3×3×3 k-mesh) on 4 vCPUs (Intel Xeon).", "r²SCAN single point, 2 runs (126 atoms, cell with vacuum): 4.2 min (9 k-points) and 9.4 min (36 k-points) on 16 vCPUs (Intel Xeon).", "HSE06 single point with band energies (42 atoms, 12 k-points, bands at 2 k-points): 46 s on 16 vCPUs (Intel Xeon).", "HSE06 single point (126 atoms, 2 k-points, cell with vacuum): 2.4 min on 16 vCPUs (Intel Xeon).", "Together these used 50 vCPU-hours and 4 s of an H100.", "These runs were for 8 cuts of its faces together."]}}